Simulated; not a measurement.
{"formula": "TbInO3", "space_group": "P6_3cm", "property": "lattice thermal conductivity", "of": {"temperature_K": 600}, "method": {"name": "the phonons' Boltzmann equation with three-phonon, four-phonon and isotope scattering, and wave-like tunnelling between branches, on forces from r²SCAN", "program": "Our DFT code, phono3py 4.13 and FourPhonon 1.3, with our own scripts for the force constants", "known_error": "In our test of r²SCAN near 300 K on 44 crystals that are bonded in three dimensions, it lay typically 13% above single crystals' measured values and 50% above polycrystals', and one in ten was off by a factor of 2."}, "notes": ["The conductivity is a mean over directions, for the perfect lattice as it is at 0 K, whether or not that survives to this temperature.", "The force constants were fitted to the forces in 48 randomly displaced supercells, with Born charges found by perturbation theory in our DFT code with r²SCAN.", "The strongest bonds set the cubic forces' share, which says little of a loosely held atom.", "The carriers' medians are weighted by the heat that each mode carries, and that of the free path needn't be the product of the other two. These medians follow whichever modes still carry the heat, so more scattering can raise them.", "Branches are counted from the lowest at each wavevector.", "The phonons' mesh has 147 wavevectors, and a listed mode's share of the heat is that of all its equivalent wavevectors together. The modes nearest Γ also stand for the longer waves that the mesh misses, so their shares, and those of the lowest frequencies, depend on the mesh.", "Tunnelling between branches is in the conductivity, and is left out of the shares of the heat and of the medians.", "The 4f levels of Tb, which scatter phonons and hold heat in a real crystal, are left out.", "An element's sites are numbered in the order in which the structure lists them.", "Wavevectors q are in the reciprocal axes of the conventional cell.", "Our tests of these vibrations against measurement had no crystal with a partly filled 4f shell in the core.", "The remaining notes are on the crystal's structure and ground state.", "Tb is calculated as trivalent, with its 4f electrons held in the core, so their moment and levels are left out. Its PAW file is pslibrary's, regenerated with an added f projector that was set by agreement with VASP.", "Tb's filled 4f level can really lie above the anions' bands, and narrow the gap greatly.", "The gap in r²SCAN is usually too narrow, unless a real 4f level lies inside it."], "caution": "The crystal's structure or ground state is in some doubt; see the notes after the results.", "values": {"conductivity_W_per_m_K": 6.2, "conductivity_by_axis_W_per_m_K": {"a": 5.9, "b": 5.9, "c": 6.7}, "isotopically_pure_conductivity_W_per_m_K": 6.2, "conductivity_in_100_nm_grains_W_per_m_K": 3.8, "conductivity_by_axis_within_one_100_nm_grain_W_per_m_K": {"a": 3.8, "b": 3.8, "c": 4.0}, "frequency_below_which_heat_is_carried_in_100_nm_grains_cm-1": {"50%": 69, "90%": 144}, "percent_of_heat_by_the_lowest_three_branches_in_100_nm_grains": 52, "lattice_thermal_diffusivity_mm2_per_s": 2.2, "isochoric_heat_capacity_MJ_per_m3_K": 2.77, "heat_carriers": {"median_free_path_nm": 63, "median_speed_km_per_s": 2.8, "median_lifetime_ps": 15, "percent_of_heat_capacity_that_carries_half_the_heat": 0.48}, "frequency_below_which_heat_is_carried_cm-1": {"50%": 50, "90%": 121}, "percent_of_heat_by_frequency_cm-1": {"0 to 40": 36, "40 to 60": 25, "60 to 80": 17, "80 to 100": 8, "100 to 120": 3, "120 to 140": 4, "140 to 160": 2, "over 160": 4}, "percent_of_heat_by_branch": {"1": 27, "2": 26, "3": 12, "4": 6, "5": 12, "6": 2, "7 to 90": 15}, "modes_that_carry_the_most_heat": [{"branch": 2, "at": "q = (1/7, 0, 0)", "equivalent_wavevectors": 6, "frequency_cm-1": 27, "speed_km_per_s": 3.0, "lifetime_ps": 79, "percent_of_heat": 8.6}, {"branch": 5, "at": "q = (1/7, 0, 1/3)", "equivalent_wavevectors": 12, "frequency_cm-1": 71, "speed_km_per_s": 5.3, "lifetime_ps": 12, "percent_of_heat": 8.1}, {"branch": 3, "at": "q = (1/7, 0, 0)", "equivalent_wavevectors": 6, "frequency_cm-1": 48, "speed_km_per_s": 5.3, "lifetime_ps": 23, "percent_of_heat": 7.9}, {"branch": 1, "at": "q = (1/7, 0, 1/3)", "equivalent_wavevectors": 12, "frequency_cm-1": 36, "speed_km_per_s": 2.8, "lifetime_ps": 38, "percent_of_heat": 7.0}, {"branch": 2, "at": "q = (1/7, 0, 1/3)", "equivalent_wavevectors": 12, "frequency_cm-1": 37, "speed_km_per_s": 2.9, "lifetime_ps": 28, "percent_of_heat": 5.5}, {"branch": 1, "at": "q = (1/7, 0, 0)", "equivalent_wavevectors": 6, "frequency_cm-1": 24, "speed_km_per_s": 2.7, "lifetime_ps": 57, "percent_of_heat": 5.3}, {"branch": 2, "at": "q = (0, 0, 1/3)", "equivalent_wavevectors": 2, "frequency_cm-1": 27, "speed_km_per_s": 2.9, "lifetime_ps": 93, "percent_of_heat": 4.0}, {"branch": 1, "at": "q = (0, 0, 1/3)", "equivalent_wavevectors": 2, "frequency_cm-1": 27, "speed_km_per_s": 2.9, "lifetime_ps": 93, "percent_of_heat": 4.0}], "heat_capacity_weighted_anharmonic_linewidth_percent_of_frequency": 4.0, "cubic_forces_at_classical_thermal_displacements_percent_of_harmonic": 24, "four_phonon_percent_of_heat_carrying_phonons_scattering": 7, "tunnelling_percent_of_conductivity": 10}, "structure": {"cell": {"a": 6.312, "c": 12.279}, "sites": [["Tb", "2a", 0, 0, 0], ["Tb", "4b", "1/3", "2/3", 0.0374], ["In", "6c", 0.3335, 0, 0.2712], ["O", "2a", 0, 0, 0.3027], ["O", "4b", "1/3", "2/3", 0.2429], ["O", "6c", 0.3053, 0, 0.1004], ["O", "6c", 0.3626, 0, 0.4402]], "relaxed_in": "r²SCAN", "starting_structure": "a measured one from the Crystallography Open Database"}, "ground_state": {"method": "r²SCAN", "program": "our DFT code", "energy_above_hull_meV_per_atom": 0, "magnetic_order_without_4f_moments": "none"}, "notes_on_the_results": {"notes": ["The conductivity would be 7% higher without four-phonon scattering, and unchanged in the relaxation-time approximation.", "Our own correction for the longest sound waves, which phono3py's mesh samples poorly, gives 19% of the conductivity.", "The grains' walls are taken to scatter every phonon. The conductivity in grains includes 0.63 W/(m K) of tunnelling, which was calculated again with the walls' scattering added to the modes' widths. The values by axis within one grain include tunnelling.", "Tunnelling isn't calculated again for the mean values without four-phonon scattering and with one isotope of each element, but is held at 0.63 W/(m K).", "By the fitted force constants, the lowest optical mode at Γ is 64 cm⁻¹, moving the atoms mostly perpendicular to c, with 80% of its kinetic energy on Tb (54% on Tb2 and 26% on Tb1); and the lowest mode of the waves that double the cell, at A, is 40 cm⁻¹, moving the atoms mostly perpendicular to c, with 54% of its kinetic energy on Tb (36% on Tb2 and 18% on Tb1), 33% on In and 13% on O. Under 40 cm⁻¹ the fit can be off by tens of cm⁻¹, and can hide a weak instability. A mode can be low because its atoms are heavy, so these shares needn't show which atom is held most loosely.", "A separate calculation of its harmonic spectrum, by frozen waves, found no imaginary mode at its own wavevectors.", "The remaining notes are on the crystal's structure and ground state.", "Learned potentials relaxed some other structures of this formula and put them higher, and DFT didn't calculate them, so one may still be lower."]}, "run_times": {"this_property": ["Drawing of randomly displaced supercells: 3 s on 4 vCPUs (AMD EPYC).", "Our DFT code, r²SCAN single point, 46 runs: from 12 s (90 atoms, 4 k-points) to 46 s (150 atoms, 6 k-points) on 16 vCPUs (AMD EPYC), summing to 14 min.", "Our DFT code, r²SCAN single point, 6 runs: from 27 s (120 atoms, 1 k-point) to 30 s (90 atoms, 2 k-points) on 4 vCPUs (AMD EPYC), summing to 2.8 min.", "Our DFT code, r²SCAN DFPT permittivity and Born charges with their ground state (30 atoms, 75 k-points, 144-point k-mesh for the field's response in a reduced basis): 3.6 min on 16 vCPUs (AMD EPYC).", "phono3py and FourPhonon, phonon Boltzmann transport with three-phonon scattering and randomly sampled four-phonon processes, after a fit of force constants to given forces (30 atoms, 147 three-phonon q-points): 6.2 min on 16 vCPUs (AMD EPYC).", "Together these used 6.4 vCPU-hours."]}}